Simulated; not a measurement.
{"formula": "Pd7InS2", "space_group": "I4/mmm", "property": "plasma frequency and Fermi velocity", "method": {"name": "r²SCAN", "program": "The DFT code and BoltzTraP2 26.3.1", "known_error": "In our tests on 28 metals, its plasma frequencies missed the measured ones by 13% in the median and were mostly too high, most of all in the magnets Fe and FeSn, at 1.7 and 2.6 times the measured."}, "notes": ["BoltzTraP2 interpolated the bands from 16909 irreducible k-points. The sums over the Fermi surface are at 300 K, without spin–orbit coupling. The plasma frequency is Drude's, unscreened. All electrons are taken to have one mean free path λ, which isn't calculated. Correlations that make electrons heavier are left out."], "values": {"plasma_frequency_eV": 3.34, "rms_fermi_velocity_1e5_m_per_s": 3.39, "resistivity_times_mean_free_path_1e-16_ohm_m2": 16.1, "lowest_plasma_frequency_eV": 3.02, "highest_plasma_frequency_eV": 3.49, "resistivity_times_mean_free_path_along_best_axis_1e-16_ohm_m2": 14.2, "resistivity_times_mean_free_path_along_worst_axis_1e-16_ohm_m2": 22.3}, "structure": {"cell": {"a": 4.034, "c": 19.562}, "sites": [["Pd", "2a", 0, 0, 0], ["Pd", "4d", 0, 0.5, 0.25], ["Pd", "8g", 0, 0.5, 0.1023], ["In", "2b", 0, 0, 0.5], ["S", "4e", 0, 0, 0.1733]], "relaxed_in": "r²SCAN", "starting_structure": "a calculated one from the Alexandria database"}, "ground_state": {"method": "r²SCAN", "program": "dft", "energy_above_hull_meV_per_atom": 93, "magnetic_order": "none"}, "notes_on_the_results": {"notes": ["The plasma frequency is 3.49 eV in the ab plane and 3.02 along c, with a root mean square of 3.34. On their own k-mesh, these sums have 0.59 states per eV and atom at the Fermi level.", "The resistivity times λ is 14.2 × 10⁻¹⁶ Ω m² in the ab plane and 22.3 along c, with a harmonic mean of 16.1."]}, "run_times": {"this_property": ["r²SCAN single point with band energies (10 atoms, 288 k-points, bands at 60 k-points): 19 s on 4 vCPUs (Intel Xeon).", "r²SCAN single point with band energies, 33 runs (10 atoms, 288 k-points): from 12 s (bands at 157 k-points) to 1.7 min (bands at 1,057 k-points) on 16 vCPUs, summing to 18 min.", "BoltzTraP2, band interpolation and Boltzmann transport, 5 runs (10 atoms, 8 bands): from 4 s (60 irreducible k-points) to 30 s (2,044 irreducible k-points) on 4 vCPUs (Intel Xeon), summing to 54 s.", "BoltzTraP2, band interpolation and Boltzmann transport, 2 runs (10 atoms, 8 bands): 2.8 min (5,928 irreducible k-points) and 35 min (16,909 irreducible k-points) on 32 vCPUs (AMD EPYC).", "Together these used 25 vCPU-hours."]}}